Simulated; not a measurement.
{"step": "IrH(PF3)4* → IrH(PF3)3* + PF3*", "covered_by": "O*, 8 in the cell, or 5.0 a nm²", "face": "Ir(111)", "about": "Part of a network of reactions for the thermal atomic layer deposition of Ir on itself. The slab was cut from the crystal at rev-vdW-DF2's lattice (a = 3.859 Å), and is 11.1 Å thick, with its lowest 67% of atoms held. In rev-vdW-DF2's tests of this slab with Cl, CO and an adatom, a finer k-mesh than the energies' moved an energy of adsorption by up to 0.02 eV (1.0%), a wider cell (where the site was the same) by 0.05 eV (2.3%), and more held layers by 0.06 eV (2.9%), where the percentages are of those energies' mean size.", "method": "Plane-wave PAW DFT in our DFT code. rev-vdW-DF2 made the structures and vibrations, from starts that learned potentials proposed, and r²SCAN+rVV10, optB88-vdW and RPBE are single points on those structures. optB88-vdW is close kin to rev-vdW-DF2, so their agreement shows little. RPBE has no dispersion, so it binds large fragments too weakly, to the slab and to each other. A star marks what is adsorbed. Energies are electronic, with no zero-point energy unless they say so. PET-MAD ran with D3 dispersion. The slab is Ir150, with its lowest 100 atoms held, in a cell of 1.61 nm² by 30 Å, with a dipole correction. Its k-mesh is 2×2 shifted for structures and 3×3 shifted for energies, which are extrapolated from a Gaussian smearing of 0.2 eV. Each energy had a search for lower electronic states. rev-vdW-DF2's also tested for a magnet, and the other methods have spin only where it found one. In a bond or a structure the slab's atoms are marked (s) and the layer's (l), and z is from the slab's highest atom under the layer alone. Atoms count as bonded within 1.22 times the sum of their covalent radii plus 0.1 Å, and hollows of different stacking aren't told apart. Wavenumbers are with the slab held still, so by the reduced mass the stretch of a bond to one of its atoms is too low, by up to about half where that atom is much the lighter. The layer is held still too, so the stretch of a heavy atom's bond to one of its light atoms can be several times too low. The layer's copies are spectators, and whatever the equation names is added to them. Every structure has that same count, which stay whole on the slab but are arranged anew, and its energy is taken against the layer alone, as its own search arranged it, which needn't be the lowest way. What is added can squeeze the spectators into the rest of a small cell, which can cost more than on a wide face at this coverage. Only a metal atom that is added, bare or in a complex, may bond to spectators, and not if one of its ligands is their like. Any other bond to one counts as another species, and so as another step. Whether such a layer would form, or last at a process's temperature, isn't tested here. Each reactant and product is at its lowest found, in a cell of its own with the whole layer. But IrH(PF3)4* was sought by landing the free molecule, so a lower form may lie behind a barrier. A path may pass through such a form, and the values still count from the given one.", "the_layer_alone_in_rev-vdW-DF2": {"copies_by_their_bonds": {"O to 3 Ir": 8}}, "search": "The learned potential PET-MAD began 18 scans and 40 guesses with the bonds half made, tried tops in 64 further arrangements of the spectators, and refined the lowest. DFT tried 3 of its lowest paths, and a lower one may exist. Moves between sites, of the spectators too, are taken to be faster than the step.", "known_errors": ["Against 15 barriers of small molecules on Ru, Rh, Ir and NiAl, derived from measurements (three are those of functionals that match molecular beams, one of them RPBE), the mean absolute error was 0.41 eV (46% of the mean size) in rev-vdW-DF2, 0.50 (55%) in r²SCAN+rVV10, 0.35 (39%) in optB88-vdW and 0.16 (18%) in RPBE. On average rev-vdW-DF2 put the 7 from the gas 0.56 eV (77%) too low, the 5 splittings on the surface 0.29 eV (31%) too low and the 3 recombinations 0.28 eV (22%) too high. In rev-vdW-DF2, 29 differences between them of over 0.2 eV (0.87 on average) were 58% off, and 86% had the right sign. So rev-vdW-DF2 missed our pass mark (0.2 eV and 25%, with differences under 50% off and 85% right in sign). RPBE met it. Trends between faces are barely tested. No measured case had a halogen, a precursor or a large ligand, or was on Mo or a silicide.", "In all 26 whole reactions that were checked against tabulated enthalpies (of metal halides, carbonyls and RuO₄), all four methods put the way from the gaseous precursor to the film too far uphill, by a mean 1.6 to 1.9 eV a molecule (47% to 57% of the mean size). Their spread doesn't show this error, and how it's shared among the steps is unknown.", "That check is of clean faces. Among spectators only two values were checked, water's binding among O on Ru and CO's barrier to burning among O on Rh (with 0.44 of a layer, against the measured 0.5), and the mean absolute error was 0.18 eV (20% of the mean size) in rev-vdW-DF2, 0.33 (37%) in r²SCAN+rVV10, 0.18 (21%) in optB88-vdW and 0.27 (30%) in RPBE. These are too few for a pass.", "A lower arrangement may exist. A fragment that is no step's reactant has seldom had such a start.", "Of 161 random states and tops on covered faces, a search twice as long from another seed found one lower by over 0.1 eV for 29 (18%), by 1.12 eV at most, and only a higher one for 25. It found one for 1 of the 2 that had none.", "In 14 random cases with no spin in the narrower cells, VASP's r²SCAN+rVV10 gave the saddles' heights over their two ends within 0.008 eV of this program's on average (1.0% of their mean size), and 0.04 eV at worst."], "outcome": "The top is a saddle that was converged on DFT's forces, with a negative curvature along its mode. DFT relaxations from its two sides gave the structures before and after it. Those could stop at 0.05 eV/Å, so either may be a shelf and no true minimum. The saddle's mode hardly changes the reacting Ir–P distance, so it's mainly another motion, such as a turn, a slide or an approach to the slab.", "top_above_the_reactants_eV": {"covered": {"r²SCAN+rVV10": 0.53, "optB88-vdW": 0.89, "RPBE": 2.02}}, "top_above_the_free_molecule_eV": {"covered": {"r²SCAN+rVV10": -0.45, "optB88-vdW": -0.06, "RPBE": 2.47, "signs": "differ"}}, "rates": {"about": "By transition-state theory, at kT/h over the highest in free energy of the top and the two sides, with no tunnelling, diffusion or count of equivalent paths. Where two fragments meet, a constant is per site, and is to be multiplied by both coverages. The adsorbate's atoms vibrate harmonically on a rigid slab, with imaginary modes and those under 50 cm⁻¹ raised to that, which understates the entropy of what is loosely bound. They leave out the layer's own vibrations and the entropy of its arrangements. The products apart have no energy here, so no rise to them is counted.", "°C": [200, 300, 400], "forward": {"rev-vdW-DF2_zero_point_change_to_the_top_eV": -0.03, "rev-vdW-DF2_prefactor_over_the_top_at_300_°C_per_s": "1.5e+11", "log10_rate_constant_per_s": {"rev-vdW-DF2": [2.1, 3.7, 4.8], "r²SCAN+rVV10": [5.9, 6.9, 7.5], "optB88-vdW": [2.0, 3.6, 4.8], "RPBE": [-9.9, -6.3, -3.7], "range": [15.8, 13.2, 11.2], "range_without_RPBE": [3.9, 3.3, 2.7]}}, "from_the_gas": {"about": "Of an ideal gas that is trapped at every collision, and then either leaves or takes this step, on 15 sites a nm². It assumes a free way to where the path begins, which may be a ready hole in the layer, so the real chance may be orders of magnitude lower.", "collisions_per_site_and_s_at_10_Pa": [3500.0, 3100.0, 2900.0], "log10_chance_per_collision_if_the_way_in_is_free": {"rev-vdW-DF2": [-9.2, -8.7, -8.3], "r²SCAN+rVV10": [-2.2, -2.9, -3.4], "optB88-vdW": [-6.4, -6.4, -6.3], "RPBE": [-33.3, -28.6, -25.2], "range": [31.1, 25.7, 21.8], "range_without_RPBE": [7.0, 5.8, 4.9]}}}, "in_rev-vdW-DF2": {"apart": {"IrH(PF3)4*": "it lies clear of the slab"}, "along_the_path": {"before": {"eV_against_the_top_on_the_structures_mesh": -0.66, "parting_Ir1–P3_Å": 2.23, "bonded": "no bond to the slab"}, "top": {"eV_against_the_top_on_the_structures_mesh": 0.0, "parting_Ir1–P3_Å": 2.51, "bonded": "P to 1 Ir; H to 1 Ir"}, "after": {"eV_against_the_top_on_the_structures_mesh": -1.05, "parting_Ir1–P3_Å": 3.47, "bonded": "P to 1 Ir; H to 1 Ir"}}, "at_the_top": {"bonds_to_the_slab_Å": {"P3–Ir(s)": [2.91], "H18–Ir(s)": [1.73]}, "own_bonds_Å": {"Ir1–P3": 2.51, "F2–P3": 1.63, "P3–F4": 1.58, "P3–F5": 1.61, "Ir1–P7": 2.26, "F6–P7": 1.57, "P7–F8": 1.58, "P7–F9": 1.57, "Ir1–P11": 2.22, "F10–P11": 1.56, "P11–F12": 1.56, "P11–F13": 1.56, "Ir1–P15": 2.24, "F14–P15": 1.57, "P15–F16": 1.58, "P15–F17": 1.57, "Ir1–H18": 1.82}, "bader_charge_e": 0.1, "bader_charges_e": {"Ir1": -0.1, "F2": -0.79, "P3": 2.27, "F4": -0.8, "F5": -0.8, "F6": -0.8, "P7": 2.46, "F8": -0.79, "F9": -0.79, "F10": -0.78, "P11": 2.6, "F12": -0.78, "F13": -0.78, "F14": -0.8, "P15": 2.48, "F16": -0.79, "F17": -0.8}, "work_function_eV": {"the_layer_alone": 6.11, "with_it": 5.42}, "wavenumbers_cm-1": "65i 21 23 30 37 43 50 57 60 66 69 108 113 115 120 128 159 171 176 188 194 209 210 216 229 247 262 310 334 346 361 365 372 381 382 478 485 487 511 534 670 711 803 807 815 827 836 846 850 880 884 901 963 1419", "to_the_nearest_spectators_Å": ["F9–O(l) 2.94", "F4–O(l) 2.98", "F9–O(l) 3.27"], "structure_Å": "Ir1 0.00 0.00 3.15; F2 -1.16 2.56 4.38; P3 -1.37 2.08 2.84; F4 -2.89 1.67 3.02; F5 -1.57 3.63 2.45; F6 3.20 -0.77 2.68; P7 2.24 0.26 3.38; F8 2.75 0.04 4.85; F9 3.03 1.58 3.09; F10 -1.53 0.46 6.02; P11 -0.14 0.31 5.35; F12 0.64 1.48 6.03; F13 0.41 -0.87 6.21; F14 -3.03 -1.48 2.94; P15 -1.52 -1.62 3.36; F16 -1.78 -2.07 4.85; F17 -1.22 -3.05 2.77; H18 0.49 -0.98 1.69; Ir(s) -1.17 1.72 -0.04; Ir(s) 0.26 -0.59 0.03; O(l) 1.58 3.33 1.23; O(l) -5.15 0.94 1.22; O(l) 5.65 0.93 1.24"}}, "notes": ["On the clean face's lowest proposed path DFT found no saddle, as it only falls towards the products, so there is no top to compare.", "In RPBE the reactant lies above the free molecule at this structure, so barriers and rates from that state mean little there."], "doubts": ["The barrier to getting through the layer from the gas has no estimate here, and may be what limits this step.", "Some of these results are doubtful; see the notes after them."], "notes_on_the_results": {"doubts": ["In rev-vdW-DF2 2 of 4 starts of IrH(PF3)4* on the clean face didn't stay as they were. The lowest of those became Ir(PF3)3* + PF3* + H*, 3.30 eV below the given state, which may be short-lived."]}, "run_times": ["a search for a fragment's layers with the learned potential PET-MAD (179 atoms): 2,130 s on 16 vCPUs (AMD EPYC).", "anneals by molecular dynamics, and relaxations with a learned potential, and not DFT (158 atoms): 141 s on one shared H100.", "relaxations with a learned potential, and not DFT (158 atoms): 1 s on one shared H100.", "rev-vdW-DF2 relaxation of a slab in our DFT code, 4 runs (158 atoms): 162 to 243 s each on 16 vCPUs (AMD EPYC).", "a run of our DFT code that needed more memory, 3 runs (158 to 176 atoms): 214 to 340 s each on 16 vCPUs (AMD EPYC, Intel Xeon).", "rev-vdW-DF2 single point on a slab in our DFT code, with a search for lower electronic states, 3 runs (158 to 176 atoms): 576 to 1,014 s each on 32 vCPUs (AMD EPYC).", "a search for a fragment's poses with the learned potential PET-MAD (168 atoms): 2,019 s on 16 vCPUs (AMD EPYC).", "a search for a step's saddles with the learned potential PET-MAD, 2 runs (168 to 176 atoms): 5,742 to 6,585 s each on 16 vCPUs (AMD EPYC).", "a search for a fragment's poses among spectators with the learned potential PET-MAD (176 atoms): 661 s on 16 vCPUs (Intel Xeon).", "rev-vdW-DF2 search for a saddle and its ends in our DFT code, with the learned potential PET-MAD choosing the steps (176 atoms): 18,922 s on 16 vCPUs (Intel Xeon).", "r²SCAN+rVV10 single point on a slab in our DFT code, with a search for lower electronic states, 2 runs (158 to 176 atoms): 910 to 2,702 s each on 16 vCPUs (AMD EPYC, Intel Xeon).", "optB88-vdW single point on a slab in our DFT code, with a search for lower electronic states, 2 runs (158 to 176 atoms): 325 to 691 s each on 16 vCPUs (AMD EPYC, Intel Xeon).", "RPBE single point on a slab in our DFT code, with a search for lower electronic states, 2 runs (158 to 176 atoms): 229 to 317 s each on 16 vCPUs (AMD EPYC, Intel Xeon).", "rev-vdW-DF2 single point on a slab in our DFT code, with a search for lower electronic states (158 atoms): 134 s on 16 vCPUs (AMD EPYC).", "rev-vdW-DF2 force constants of an adsorbate by finite differences in our DFT code, 3 runs (176 atoms): 3,042 to 3,681 s each on 16 vCPUs (Intel Xeon)."]}